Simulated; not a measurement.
{"formula": "Sr2RhPd3Ga4", "space_group": "P-4m2", "property": "electric field gradients and quadrupole couplings", "method": {"name": "r²SCAN", "program": "our DFT code", "known_error": "In our tests on 74 crystals, 83 quadrupole couplings of various elements lay typically 10% from the measured ones, and within 25% four times in five, though small ones can be far off."}, "notes": ["The gradients are for atoms at rest. Vzz is the tensor's principal value of largest size. A coupling is the size of eQVzz/h, for the isotope's tabulated quadrupole moment Q (Stone, IAEA, INDC(NDS)-0833, 2021). A site's number counts its element's sites in the structure's order."], "caution": "Some of these results are doubtful; see the notes after them.", "values": {"sites": {"Sr": {"Vzz_1e21_V_per_m2": -0.76, "asymmetry": 0.94, "isotope": "87Sr", "quadrupole_coupling_size_MHz": 5.59, "highest_NQR_line_MHz": 0.862}, "Rh": {"Vzz_1e21_V_per_m2": 2.89, "asymmetry": 0.0}, "Pd1": {"Vzz_1e21_V_per_m2": 8.1, "asymmetry": 0.0, "isotope": "105Pd", "quadrupole_coupling_size_MHz": 129, "highest_NQR_line_MHz": 38.8}, "Pd2": {"Vzz_1e21_V_per_m2": -3.34, "asymmetry": 0.03, "isotope": "105Pd", "quadrupole_coupling_size_MHz": 53.2, "highest_NQR_line_MHz": 16.0}, "Ga1": {"Vzz_1e21_V_per_m2": -2.03, "asymmetry": 0.0, "Vzz_axis": "along c", "isotope": "69Ga", "quadrupole_coupling_size_MHz": 8.41, "highest_NQR_line_MHz": 4.21}, "Ga2": {"Vzz_1e21_V_per_m2": -2.41, "asymmetry": 0.0, "Vzz_axis": "along c", "isotope": "69Ga", "quadrupole_coupling_size_MHz": 9.96, "highest_NQR_line_MHz": 4.98}, "Ga3": {"Vzz_1e21_V_per_m2": 3.57, "asymmetry": 0.99, "isotope": "69Ga", "quadrupole_coupling_size_MHz": 14.7, "highest_NQR_line_MHz": 8.5}}}, "structure": {"cell": {"a": 4.334, "c": 10.424}, "sites": [["Sr", "2g", 0, 0.5, 0.2459], ["Rh", "1a", 0, 0, 0], ["Pd", "1b", 0.5, 0.5, 0], ["Pd", "2g", 0, 0.5, 0.6313], ["Ga", "1c", 0.5, 0.5, 0.5], ["Ga", "1d", 0, 0, 0.5], ["Ga", "2g", 0, 0.5, 0.8785]], "relaxed_in": "r²SCAN", "starting_structure": "a calculated one from the Alexandria database"}, "ground_state": {"method": "r²SCAN", "program": "our DFT code", "energy_above_hull_meV_per_atom": 17, "magnetic_order": "none"}, "notes_on_the_results": {"notes": ["By Löwdin's projections, Ga1's p orbital along the axis of Vzz holds 0.75 electrons, and the two across it 0.66 each on average; Ga2's p orbital along the axis of Vzz holds 0.75 electrons, and the two across it 0.66 each on average; Ga3's p orbital along the axis of Vzz holds 0.70 electrons, and the two across it 0.75 each on average. These counts move charge from anions to cations, so they compare only between sites with like neighbours, and to about 0.03 electron. In our tests an imbalance of under 0.2 electron followed the gradient poorly.", "The gradient at Pd1 and Pd2 is what is left of large parts that cancel. In our repeats of gradients over 0.3 × 10²¹ V/m² that passed our other checks, our DFT code's and VASP's sizes differed by over a quarter at 3 of 36 sites of Pd and 12 of 55 of Pt.", "At Sr, Rh, Pd1 and Pd2, a coarser mesh of k-points may change the gradient by up to a quarter, or by 0.04 × 10²¹ V/m² where it is small.", "Where the asymmetry is near 1, Vzz's sign and axis say little."]}, "run_times": {"this_property": ["Our DFT code, r²SCAN single point with electric field gradients (10 atoms, 2,000 k-points): 24 s on 16 vCPUs (AMD EPYC).", "Our DFT code, r²SCAN single point with electric field gradients (10 atoms, 968 k-points): 63 s on 4 vCPUs (AMD EPYC).", "Our DFT code, r²SCAN single point (10 atoms, 432 k-points): 44 s on 4 vCPUs (AMD EPYC).", "Together these used 14 vCPU-minutes."]}}